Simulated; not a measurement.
{"formula": "Na2PtSe2", "space_group": "Cmc2_1", "property": "self-trapping of a carrier as a small polaron", "of": {"carrier": "electron"}, "method": {"name": "r²SCAN supercell at one k-point, searched from several distortions in PBEsol, with the carrier's self-interaction avoided by taking its energy from an orbital of the distorted, neutral cell and its forces from a run with a twentieth of it, and corrected for the cell's size", "program": "VASP 6.6.1, with our DFT code for the permittivities, and pydefect 0.10.1 for the correction", "known_error": "In 34 cases in oxides and halides, of which only three were free holes, it agreed with measurement on whether a carrier traps itself."}, "notes": ["A starting distortion around a single atom was calculated for Pt, and for no other element.", "Only a few of the crystal's bonds and sites were distorted, so a trap elsewhere isn't ruled out.", "The values leave out spin–orbit coupling.", "The remaining notes are on the crystal's structure and ground state.", "The gap in r²SCAN is typically 20 to 30% too narrow, by our tests."], "structure": {"cell": {"a": 3.709, "b": 10.748, "c": 11.309}, "sites": [["Na", "4a", 0, 0.0618, 0], ["Na", "4a", 0, 0.3253, 0.2287], ["Pt", "4a", 0, 0.3632, 0.882], ["Se", "4a", 0, 0.0511, 0.2611], ["Se", "4a", 0, 0.2225, 0.503]], "relaxed_in": "r²SCAN", "starting_structure": "a calculated one from the Materials Project"}, "values": {"trapping_energy_eV": 0.0}, "ground_state": {"method": "r²SCAN", "program": "our DFT code", "energy_above_hull_meV_per_atom": 0, "magnetic_order": "none"}, "notes_on_the_results": {"notes": ["The supercell has 50 atoms, and its images lie 10.7 Å apart. In that cell, at one mean-value k-point, away from Γ, VASP relaxed two starting distortions with PBEsol, in which none bound the electron, and then the likeliest of them with r²SCAN. In r²SCAN, at that k-point, the undistorted cell's lowest empty orbital is 56% on Pt and 39% on Se, counting only what lies within spheres about the atoms, which would miss much of it if it is s-like.", "No self-trapped electron was found. Held on a single Pt (one with 4 Se neighbours), it costs 0.13 eV more than a free electron at the conduction-band bottom, and is on the verge of spreading out. So the trapping energy is given as 0. A large polaron, wider than the cell, isn't ruled out.", "The remaining notes are on the crystal's structure and ground state.", "An estimate puts this formula's other structure higher. It rests on a stored DFT result in our DFT code's r²SCAN+rVV10, shifted by a fit to the scale of our DFT code's r²SCAN. Only the shift depends on a structure that a learned potential relaxed."]}, "run_times": {"this_property": ["Our DFT code, r²SCAN single point (10 atoms, 48 k-points): 9 s on 4 vCPUs (AMD EPYC).", "Our DFT code, r²SCAN DFPT Γ-point phonons, permittivity and Born charges with their ground state (10 atoms, 80 k-points, further k-points of its own for the field's response): 51 s on 16 vCPUs (AMD EPYC).", "pydefect, finite-size charge corrections: 7 s on 4 vCPUs (Intel Xeon)."]}}